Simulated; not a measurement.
{"film": "amorphous In–Ga–Zn oxide (In:Ga:Zn = 2:1:3)", "defect": "two H in an oxygen vacancy", "series": "Pairs of H in oxygen vacancies in amorphous In–Ga–Zn oxide (In:Ga:Zn = 2:1:3), from site to site", "method": "Plane-wave PAW DFT in our DFT code, at the one k-point (¼, ¼, ¼) and at the film's own fixed lattice. r²SCAN found the structures, with the middle of a smooth cutoff at 330 eV in the searches and then at 540 eV. HSE06, DD-PBE0 and HISS are single points at those structures, at 510 eV. DD-PBE0 has 1/ε∞ = 0.26 of exact exchange, by the film's calculated ε∞, and HISS is a double range-separated hybrid. An even number of electrons was relaxed without spin, and then tested for a lower magnetic state in r²SCAN, but in the hybrids only at saddles with a narrow gap. \"HSE06, relaxed\" is no single point, but has each structure converged again in HSE06. At each charge DFT relaxed starting structures about the site, and for a full shell that stayed there a learned potential proposed more. The lowest form at the site was taken, which needn't be the lowest in the cell. Where hops were searched, it then settled, step by step, into any lower minimum that it reaches with its electrons kept, either over less than 0.2 eV or, if that minimum is no hop away, by a way no higher than its lowest hop. Values are for the settled form unless they say otherwise. At charge 0 only forms with both H on metals were searched, and others may lie lower. At +2, which was searched less widely, the pair is H₂, or one H on metal with a hydroxyl near it. A formation energy has the Fermi level at the conduction edge, counts O from ½O₂ and H from ½H₂ at rest, and has Kumagai and Oba's correction for a charge's images. A level (q/q′) is the Fermi level at which those charges tie. Levels are counted from the same method's conduction edge in the perfect cell, with its atoms at rest, so a negative one is in the gap and a positive one in the band. That edge is at Γ, from a 2×2×2 mesh. Electrons that spread over more than a quarter of the atoms are the band's, and give no value. Atoms' shares and charges, lengths and harmonic wavenumbers are r²SCAN's. A free energy adds the ideal gas and three modes for each atom that comes or goes, and no other change in the film's vibrations or edges. To see whether the glass itself had relaxed, each full shell's form was undone, with any missing O put back in the best of up to 25 holes. A form one hop away wasn't, and may include such a gain. It's the end of one of the lowest few hops, and others may end lower. In, Ga and Zn count as bonded to O within 2.65, 2.35 and 2.5 Å, and to H within 2.45, 2.2 and 2.25. A bond to O is broken or made if it passes that by 0.15 Å on both sides. Coordinates are in Å from the O, the vacant site, the H or the middle of two H.", "film's_making": "The film is modelled by 7 cubic, periodic and stoichiometric cells of 162 atoms, with no surface and no hydrogen of their own. A learned potential cooled each from a melt, at 10 K/ps from 1,900 to 700 K, at no pressure. 3 more of this film's cells were dropped for beginning to crystallise. r²SCAN relaxed the cells to zero pressure, though a cube keeps a shear stress of about 1 GPa, and aged them: it put a vacancy (neutral, and +2) or a proton at each O, or a hydride beside each metal atom, relaxed, undid that and relaxed again, and kept any form that was over 0.04 eV lower with no O–O or metal–metal bond. A wider search can still find lower ones. A sputtered or ALD film isn't made so, and its structure may differ.", "known_errors": "At 34 sites r²SCAN's search was repeated with twice the effort and another seed. Of their 60 forms, 49 kept their energy within 0.05 eV. Seven came out lower, by up to 0.4 eV (about 30% of r²SCAN's gap), and four higher, by up to 0.75. Forms in five compositions were relaxed again in cells eight times as large, in r²SCAN at the lower cutoff and with no new search. Some bare vacancies then gave their electrons to the band, and fell by 0.4 to 1.5 eV (30% of r²SCAN's gap or more), so the small cell can hold forms that a film wouldn't. They were all three neutral ones whose filled level lay within 0.3 eV of the conduction edge, three of 13 from there to 0.7, and seven of nine at +1 within 0.6, but none of 13 deeper forms. With electrons kept at the defect, 39 levels moved by 0.05 eV (root mean square; 4% of that gap), and 81 formation energies by 0.06, but 20 others, in which more than five atoms move over 0.5 Å, by 0.18 (15%). At the same structures, 16 r²SCAN levels differed in VASP by 0.04 eV, and 40 formation energies by 0.07 (root mean squares; 3 and 5% of the gap). From each method's conduction edge, 29 levels lay on average 0.57 eV higher in r²SCAN than in the RPA with G₀W₀'s edge, and 0.40 higher in HSE06 (19 and 14% of G₀W₀'s gap). DD-PBE0's and HISS's differed from the RPA's by 2 and 5% of it (root mean squares), though their gaps are 17% wider.", "lab_check": "We found no measured thermodynamic level or formation energy of this defect in an amorphous film, so those and their trends with composition are unchecked. HSE06's gap of amorphous InGaZnO₄ is 21% under measured ones, and DD-PBE0's and HISS's are 8 to 9% over.", "cell": {"atoms": "In24 Ga12 Zn36 O90", "side_Å": 12.63, "film's_density_g/cm³": 6.06}, "site": "cell 4, site 109 (GaZn3), an O that was chosen at random, apart from its cell's others", "that_O_in_the_perfect_film": {"its_metals_(and_how_many_O_each_has)": "Ga at 1.87 Å (4 O), Zn at 1.97 Å (4 O), Zn at 2.02 Å (4 O), Zn at 2.20 Å (5 O)", "Bader_charge_e": -1.3, "electron's_potential_energy_over_the_mean_at_O_eV": 0.02, "atoms_within_3.5_Å_xyz": "O 0.00 0.00 0.00; Ga -0.43 1.73 -0.59; Zn 1.93 -0.25 -0.31; Zn 0.04 -0.46 1.97; Zn -1.78 -0.78 -1.03; O -2.21 1.33 -0.95; O -1.89 -0.52 2.21; O 0.22 3.01 0.52; O 2.62 1.60 -0.53; O 2.18 -0.82 -2.19; O -1.60 -2.71 -0.62; O -1.13 -0.65 -2.93; O 0.18 2.25 -2.29; O 0.59 1.18 2.96; O 0.43 -2.38 2.22; O 2.90 -1.28 1.00; Zn -0.19 -3.28 0.60"}, "cell's_gap_eV": {"r²SCAN": 1.13, "HSE06": 2.23, "DD-PBE0": 3.02, "HISS": 3.15, "HSE06, relaxed": 2.29}, "calculated_static_permittivity_in_the_correction": 14.4, "charges": [{"charge": "+2", "starting_structures": "31, of which 1 went to another place or bonding", "hydrogen_is": "one H on metal and a hydroxyl", "hydrogen": [{"nearest_O_Å": 2.688, "its_metals": "Zn at 1.65 Å (3 O), Zn at 1.67 Å (3 O)", "other_H_Å": 3.366, "Bader_charge_e": -0.42}, {"nearest_O_Å": 0.996, "next_O_Å": 1.63, "between_those_O_Å": 2.61, "nearest_O's_metals": "Ga at 1.87 Å (4 O), In at 2.17 Å (5 O)", "other_H_Å": 3.366, "Bader_charge_e": 0.63}], "from_the_chosen_site_Å": 1.38, "film's_change": {"furthest_move": "Ga by 1.25 Å", "move_over_0.5_Å": "1 Ga, 3 O and 1 In", "bonds_broken": "3 In–O and 3 Zn–O", "bonds_made": "2 In–O, 1 Ga–O and 2 Zn–O"}, "atoms_within_3.5_Å_xyz": "H 1.27 -1.09 -0.18; H -1.27 1.09 0.18; O -1.36 1.05 -0.82; Zn 0.97 -1.29 1.46; O -0.99 -1.36 1.55; O 1.19 2.06 0.02; Ga 0.13 1.96 -1.48; Zn -0.87 -1.78 -1.59; O -1.10 1.52 1.74; Ga 0.76 1.81 1.77; O 0.30 -0.78 -2.67; O 1.49 0.28 2.53; Ga -1.81 -0.04 2.45; Zn 2.86 -1.05 -0.61", "H's_wavenumbers_cm⁻¹": [3089, 1578, 1200, 1108, 945, 527], "formation_energy_eV": {"r²SCAN": 1.71, "HSE06": 1.78, "DD-PBE0": 2.46, "HISS": 2.55, "HSE06, relaxed": 1.87}, "of_which_the_images'_correction_in_r²SCAN_eV": 0.35, "to_add_for_a_free_energy_eV": {"for its O, against 0.2 bar of O₂": {"100 °C": -0.39}, "for its H, against 0.05 bar of H₂": {"100 °C": 0.76}, "note": "Those two gases can't be in equilibrium together. In H₂, water sets a far lower potential for O, which wasn't calculated."}}, {"charge": "+1", "starting_structures": "2, of which 2 gave electrons to the conduction band", "no_form": "r²SCAN found none here, and the hybrids weren't tried."}, {"charge": "0", "starting_structures": "39, of which 2 went to another place or bonding", "hydrogen_is": "two H on metals", "hydrogen": [{"nearest_O_Å": 2.513, "its_metals": "Zn at 1.59 Å (3 O), In at 2.19 Å (5 O)", "other_H_Å": 2.712, "Bader_charge_e": -0.42}, {"nearest_O_Å": 2.858, "its_metals": "Zn at 1.64 Å (3 O), Zn at 1.68 Å (3 O)", "other_H_Å": 2.712, "Bader_charge_e": -0.42}], "from_the_chosen_site_Å": 0.93, "film's_change": {"furthest_move": "O by 1.83 Å", "move_over_0.5_Å": "2 O, 1 Ga and 1 Zn", "bonds_broken": "1 In–O and 3 Zn–O", "bonds_made": "1 Ga–O and 5 Zn–O"}, "H's_wavenumbers_cm⁻¹": [1624, 1578, 1167, 758, 528, 497], "formation_energy_eV": {"r²SCAN": 3.64, "HSE06": 3.46, "DD-PBE0": 3.45, "HISS": 3.49, "HSE06, relaxed": 3.48}, "to_add_for_a_free_energy_eV": {"for its O, against 0.2 bar of O₂": {"100 °C": -0.39}, "for its H, against 0.05 bar of H₂": {"100 °C": 0.61}, "note": "Those two gases can't be in equilibrium together. In H₂, water sets a far lower potential for O, which wasn't calculated."}}], "level_(+2/0)_from_the_conduction_edge_eV": {"r²SCAN": 0.97, "HSE06": 0.84, "DD-PBE0": 0.49, "HISS": 0.47, "HSE06, relaxed": 0.8}, "stable_charge_at_the_conduction_edge,_before_any_hop": {"r²SCAN": "+2", "HSE06": "+2", "DD-PBE0": "+2", "HISS": "+2", "HSE06, relaxed": "+2"}, "those_methods_agree_on_it": true, "formation_energy_of_this_site's_vacancy_with_no_H,_before_any_settling_elsewhere,_by_charge_eV": {"+2": {"r²SCAN": 2.74, "HSE06": 2.86, "DD-PBE0": 3.56, "HISS": 3.79, "HSE06, relaxed": 2.95}, "0": {"r²SCAN": 3.86, "HSE06": 3.74, "DD-PBE0": 3.78, "HISS": 4.22, "HSE06, relaxed": 3.76}}, "energy_of_filling_it_from_H₂,_for_each_H,_with_electrons_at_the_conduction_edge_eV": {"from charge 0 to 0": {"r²SCAN": -0.11, "HSE06": -0.14, "DD-PBE0": -0.17, "HISS": -0.36, "HSE06, relaxed": -0.14}, "from charge +2 to 0": {"r²SCAN": 0.45, "HSE06": 0.3, "DD-PBE0": -0.06, "HISS": -0.15, "HSE06, relaxed": 0.26}}, "repeats": [{"method": "r²SCAN in VASP 6.6.1, with its usual PAW potentials (In_d, Ga_d, Zn, O and H), at 600 eV and at the same k-point and structures. Where a filled level lies within 0.5 eV of the conduction edge, the lower of a singlet and a triplet is taken. A charged cell's PBEsol start warns of BRMIX, as it begins from neutral atoms. The gases, the alignment, the gap and the edge are VASP's own, the last two from a run at Γ alone.", "cell's_gap_eV": 1.1, "formation_energy_by_charge_eV": {"+2": 1.85, "0": 3.76}, "level_(+2/0)_from_the_conduction_edge_eV": 0.96}], "note_on_the_runs": "A run of rough relaxations has up to four, with the time of all and the steps of the longest.", "run_times": ["rough r²SCAN relaxations of a search, in our DFT code, 41 runs (162 to 163 atoms): 115 to 2,219 s each on 4 vCPUs (AMD EPYC, Intel Xeon).", "relaxations with a learned potential, and not DFT, 2 runs (163 atoms): 7 to 8 s each on one shared H100.", "r²SCAN relaxation and single point, in our DFT code, 4 runs (162 to 163 atoms): 144 to 320 s each on 8 vCPUs (AMD EPYC, Intel Xeon).", "single points in HSE06, DD-PBE0, HISS, with the search for lower states, in our DFT code, 2 runs (163 atoms): 54 to 65 s each on one H100.", "HSE06 relaxation and single point, in our DFT code, 2 runs (163 atoms): 23 s each on one H100.", "r²SCAN force constants by finite differences, in our DFT code, 3 runs (162 to 163 atoms): 150 to 1,047 s each on 8 vCPUs (AMD EPYC, Intel Xeon).", "the molecule O₂ in each method, in our DFT code (2 atoms): 46 s on one H200.", "the molecule H₂ in each method, in our DFT code (2 atoms): 46 s on one H200.", "rough r²SCAN relaxations of a search, in our DFT code (162 atoms): 7 s on one H200.", "r²SCAN relaxation and single point, in our DFT code (162 atoms): 18 s on one H200.", "single points in HSE06, DD-PBE0, HISS, with the search for lower states, in our DFT code (162 atoms): 35 s on one H200.", "HSE06 relaxation and single point, in our DFT code (162 atoms): 26 s on one H200.", "single points in r²SCAN, HSE06, DD-PBE0, HISS, with the search for lower states, in our DFT code (162 atoms): 97 s on one H200.", "single points in HSE06, with the search for lower states, in our DFT code (162 atoms): 31 s on one H200."]}